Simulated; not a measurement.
{"formula": "Ba8PtAg2In", "space_group": "P2/m", "property": "electric field gradients and quadrupole couplings", "method": {"name": "r²SCAN", "program": "dft", "known_error": "These runs use's own PAW data, which differ from the ground state's."}, "notes": ["The gradients are for atoms at rest. Vzz is the tensor's principal value of largest size. A coupling is the size of eQVzz/h, for the isotope's tabulated quadrupole moment Q (Stone, IAEA, INDC(NDS)-0833, 2021). A site's number counts its element's sites in the structure's order.", "Spin–orbit coupling is left out, which can move the gradients at and beside Pt and In. In our tests it moved some heavy elements' by next to nothing, and Bi's in Bi₂Se₃ by over half.", "At Ba1, Ba2, Ba3, Ag and In, a coarser mesh of k-points may change the gradient by up to a quarter, or by 0.04 × 10²¹ V/m² where it is small.", "We haven't compared a gradient at Pt with measurement, so the known error doesn't cover it."], "values": {"sites": {"Ba1": {"Vzz_1e21_V_per_m2": -6.88, "asymmetry": 0.46, "isotope": "137Ba", "quadrupole_coupling_size_MHz": 39.3, "highest_NQR_line_MHz": 20.3}, "Ba2": {"Vzz_1e21_V_per_m2": 9.07, "asymmetry": 0.79, "isotope": "137Ba", "quadrupole_coupling_size_MHz": 51.7, "highest_NQR_line_MHz": 28.4}, "Ba3": {"Vzz_1e21_V_per_m2": 6.78, "asymmetry": 0.46, "isotope": "137Ba", "quadrupole_coupling_size_MHz": 38.7, "highest_NQR_line_MHz": 20.0}, "Pt": {"Vzz_1e21_V_per_m2": -10.0, "asymmetry": 0.37, "Vzz_axis": "towards a neighbouring Ba"}, "Ag": {"Vzz_1e21_V_per_m2": 0.79, "asymmetry": 0.72}, "In": {"Vzz_1e21_V_per_m2": 9.32, "asymmetry": 0.72, "isotope": "115In", "quadrupole_coupling_size_MHz": 174, "highest_NQR_line_MHz": 27.7}}}, "structure": {"cell": {"a": 7.79, "b": 10.016, "c": 7.966, "beta": 91.08}, "sites": [["Ba", "2m", 0.2629, 0, 0.691], ["Ba", "2n", 0.2761, 0.5, 0.6661], ["Ba", "4o", 0.2172, 0.2247, 0.1731], ["Pt", "1a", 0, 0, 0], ["Ag", "2l", 0.5, 0.2427, 0.5], ["In", "1b", 0, 0.5, 0]], "relaxed_in": "r²SCAN", "starting_structure": "a calculated one from the Alexandria database"}, "ground_state": {"method": "r²SCAN", "program": "dft", "energy_above_hull_meV_per_atom": 93, "magnetic_order": "none"}, "notes_on_the_results": {"notes": ["By Löwdin's projections in the DFT code, Pt's d orbitals hold 9.19 electrons, and dxy + dx²−y² − (dxz + dyz)/2 − dz² is 0.00, with z along the axis of Vzz. These counts move charge from anions to cations, so they compare only between sites with like neighbours, and to about 0.03 electron. A positive imbalance makes Vzz more positive, but uneven p orbitals, which aren't counted, often outweigh it.", "The gradient at Pt is what is left of large parts that cancel."]}, "run_times": {"this_property": ["r²SCAN single point with electric field gradients (12 atoms, 320 k-points): 3.1 min on 4 vCPUs (Intel Xeon).", "r²SCAN single point with electric field gradients on a coarser k-mesh as a check (12 atoms, 150 k-points): 2.0 min on 4 vCPUs (Intel Xeon).", "r²SCAN single point (12 atoms, 150 k-points): 55 s on 16 vCPUs (Intel Xeon).", "Together these used 35 vCPU-minutes."]}}